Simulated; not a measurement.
{"material": "amorphous SiO₂/largely crystalline HfO₂ with an oxide layer of 50% La and 50% Pr", "family": "dipole layers between amorphous silica and largely crystalline hafnia", "design": {"dopant": "Pr", "codopant": "La", "share": 50}, "added_cations_1e14_per_cm2": {"La": 3.63, "Pr": 3.63}, "method": "Learned potentials made this structure. NEP89 quenched the two films, and PET-MAD relaxed them, and then, with every mass set to 25 u, melted the middle of the stack at 5000 K, held it at 3200 K for 4.5 ps, cooled it to 1400 K in 9 ps and then to 100 K, and relaxed it. r²SCAN in our DFT code at 500 eV (PAW, Γ point, dipole correction) then relaxed it for up to 12 steps, towards 0.12 eV/Å. Atoms tagged 0 stayed where the potentials put them, and those tagged 2 moved as one body. The undoped stacks' and crystalline oxides' values were calculated beforehand in our DFT code, with the same PAW files. A threshold shift is the vacuum step of a blank, which is the same stack with a layer of HfO₂, less this stack's. The learned potential is poor for open 4f shells, so it melted La in place of Pr, and only the DFT relaxation tells the two apart. There Pr is trivalent, with its 4f electrons held in the core, so their levels are left out of the gap.", "check_against_measurements": "This method missed its check: for six elements, differences between mean shifts were 0.32 V off, where 0.25 was allowed and predicting no change gives 0.44. That supports a large change's direction, and not its size. The other quantities are unchecked. No measured shift was compared for Pr.", "limits": "There is no silicon channel, gate metal or fixed charge, and the layer was put at the interface by hand. The potentials have no explicit long-range electrostatics. PET-MAD's energies favour large dipoles more than r²SCAN's do, so it probably exaggerates differences between layers. The slab's free faces can set its gap. The melt's height is fixed by an assumed volume for each oxide, which the added thickness mostly repeats.", "note": "This is one small glass. Its step scatters from glass to glass by 0.6 to 1.2 V, depending on the layer, so only the mean of many is a prediction. A state's shares are as our DFT code divides it among the atoms, and another division would give other shares.", "caution": "Some of these results are doubtful; see the notes after them.", "zero_of_the_shifts": "The blank only adds HfO₂ to HfO₂, which should shift nothing, yet its vacuum step lies 0.26 ± 0.05 V from that of the stack with no layer, for an unknown cause. So the zero of these shifts is unsure by about that much, and those from the blank were mostly more negative than the measured ones.", "threshold_shift_of_all_cells_V": {"mean": -0.665, "standard_error": 0.074, "cells": 126, "mean_from_the_stack_with_no_layer": -0.4}, "r2SCAN": {"vacuum_step_hafnia_less_silica_eV": -1.36, "slab_gap_eV": 4.095, "highest_filled_state_shares": {"O": 0.95, "Si": 0.01, "Hf": 0.02, "Pr": 0.0, "La": 0.02}, "lowest_empty_state_shares": {"O": 0.4, "Si": 0.0, "Hf": 0.59, "Pr": 0.0, "La": 0.0}, "threshold_shift_V": 0.189, "largest_force_left_eV_per_angstrom": 0.039, "dopants": {"La": {"effective_coordination_number": 5.16, "oxygen_bond_angstrom": 2.408, "share_of_its_oxygens_on_Si": 0.55, "share_of_its_oxygens_on_Hf": 0.41}, "Pr": {"effective_coordination_number": 5.98, "oxygen_bond_angstrom": 2.422, "share_of_its_oxygens_on_Si": 0.3, "share_of_its_oxygens_on_Hf": 0.7}}, "Si_O_Si_bridges": 44, "oxygens_on_one_Si": 8, "O_O_bonds": 0}, "structure_from_the_learned_potentials": {"cell_angstrom": [10.5, 10.5, 29.0], "elements": "O O O O O Si Si O O O O O O O Si O O Si O O O Si Si Si Si O O Si O O O Si O Si O O O O O O O Si O O O Si O Si O O Si Si O O Si O Si O O Si Si O O O Si O Si O O Si O Si Hf Hf Hf Hf Hf O O O O Hf O O Hf O Hf Hf Hf O O O O Hf O Hf O O O O O O O O O O O O O O O Hf Hf O Hf O Hf O O O Hf O Hf O O O O Hf O Hf O Hf Hf Hf O O O O O O O O O Hf Pr O O O Pr Pr O La La La O Pr O O O O O O O La", "tags": "11101111001111100001111010001011000001101101100001000001001011000110000121212121212221212211122211122221221121121221221211112211111121221221221111111111111111111111", "positions_angstrom": [[5.363, 0.975, 14.898], [3.502, 1.949, 13.439], [2.25, 4.673, 9.824], [6.349, 4.383, 5.574], [6.878, 9.017, 9.039], [4.429, 5.539, 12.752], [4.234, 8.401, 13.946], [2.171, 7.753, 10.396], [3.03, 7.819, 5.927], [0.044, 4.913, 8.305], [0.094, 0.4, 9.664], [5.811, 1.305, 12.29], [0.875, 0.566, 12.238], [4.956, 4.853, 14.071], [4.685, 0.859, 13.407], [4.617, 9.996, 6.095], [5.6, 1.878, 5.581], [1.66, 4.864, 8.361], [2.139, 3.711, 7.329], [3.334, 4.445, 11.986], [8.03, 5.205, 11.084], [7.05, 1.537, 11.298], [2.46, 8.892, 9.312], [7.954, 4.515, 5.839], [6.874, 6.3, 10.803], [3.749, 8.804, 8.276], [10.024, 2.492, 7.26], [2.183, 3.877, 5.708], [6.593, 2.312, 9.928], [4.959, 3.397, 7.654], [2.56, 10.353, 10.108], [8.939, 3.82, 11.193], [3.728, 3.622, 5.278], [8.817, 10.15, 5.975], [9.662, 0.844, 5.243], [1.021, 2.878, 5.113], [1.15, 9.013, 8.274], [7.69, 0.032, 11.037], [6.549, 6.477, 9.22], [2.187, 6.271, 7.766], [10.299, 4.219, 11.917], [2.989, 3.485, 10.653], [5.723, 0.973, 8.054], [9.319, 8.676, 9.832], [5.739, 8.234, 14.472], [6.803, 7.678, 8.126], [1.872, 5.429, 5.3], [10.202, 9.527, 8.757], [5.679, 7.827, 6.957], [7.018, 3.582, 16.458], [5.149, 3.364, 6.026], [10.038, 2.383, 5.633], [9.385, 9.998, 7.476], [8.171, 4.303, 7.454], [5.798, 0.552, 6.471], [4.157, 2.704, 9.9], [9.48, 3.697, 8.202], [8.848, 3.365, 5.093], [8.148, 2.573, 11.926], [4.233, 8.568, 6.762], [7.82, 9.077, 10.359], [9.171, 3.234, 9.689], [7.244, 10.468, 6.092], [8.555, 5.945, 5.322], [9.135, 7.288, 6.042], [3.17, 8.738, 15.137], [5.364, 2.349, 8.861], [8.223, 7.359, 7.4], [0.26, 7.228, 6.219], [1.817, 6.752, 6.255], [8.934, 8.699, 5.24], [1.32, 0.742, 10.705], [1.076, 1.195, 23.471], [10.247, 4.816, 19.762], [3.67, 2.946, 22.386], [10.354, 8.164, 19.828], [8.919, 6.446, 22.363], [2.964, 0.758, 17.43], [2.554, 4.694, 22.091], [6.278, 6.273, 19.53], [7.799, 4.696, 22.078], [1.406, 2.13, 16.958], [5.041, 2.95, 23.86], [7.483, 9.94, 23.896], [6.335, 1.194, 23.482], [10.139, 3.442, 16.303], [3.671, 6.447, 22.383], [0.064, 1.044, 19.787], [8.917, 9.945, 22.362], [2.228, 2.943, 23.907], [9.102, 9.911, 14.783], [1.076, 6.629, 19.491], [5.308, 1.058, 18.523], [6.336, 4.695, 23.48], [10.285, 2.945, 23.838], [1.08, 4.693, 23.473], [1.207, 4.252, 18.48], [3.717, 6.39, 20.173], [10.307, 7.852, 13.092], [5.08, 1.202, 21.901], [5.081, 8.196, 21.899], [7.484, 6.446, 23.894], [2.226, 6.446, 23.9], [6.539, 9.359, 19.412], [7.8, 8.195, 22.075], [10.328, 1.199, 21.881], [1.041, 9.742, 19.505], [9.102, 6.487, 20.273], [10.328, 8.199, 21.883], [4.171, 9.814, 13.048], [6.928, 2.964, 19.422], [6.337, 8.193, 23.478], [2.707, 5.532, 18.537], [7.484, 2.947, 23.896], [1.08, 8.196, 23.471], [7.543, 8.702, 16.445], [3.669, 9.949, 22.382], [5.04, 9.949, 23.854], [1.071, 1.301, 15.192], [2.225, 9.946, 23.904], [5.136, 8.005, 19.765], [4.434, 4.542, 18.079], [7.022, 0.789, 19.531], [8.945, 10.226, 20.241], [10.286, 6.447, 23.837], [5.04, 6.447, 23.859], [9.374, 8.364, 18.153], [9.204, 9.93, 16.78], [4.553, 8.13, 17.878], [5.525, 4.35, 19.764], [2.012, 6.418, 16.916], [0.528, 5.286, 15.948], [8.917, 2.946, 22.363], [3.557, 1.143, 19.423], [2.552, 1.198, 22.088], [10.328, 4.694, 21.885], [9.533, 2.879, 20.159], [2.555, 8.199, 22.09], [5.078, 4.7, 21.9], [10.101, 1.237, 17.776], [10.284, 9.951, 23.836], [7.799, 1.195, 22.085], [4.011, 2.987, 20.291], [8.478, 2.97, 17.481], [7.81, 6.722, 17.726], [7.73, 0.843, 17.659], [5.564, 5.863, 11.625], [3.696, 7.02, 13.07], [2.333, 8.815, 17.482], [5.617, 9.917, 16.606], [7.399, 7.806, 11.351], [4.798, 3.321, 15.726], [1.045, 6.41, 11.969], [8.215, 7.907, 14.179], [1.843, 2.352, 10.866], [1.37, 2.843, 13.535], [9.374, 6.39, 15.81], [3.794, 9.811, 20.233], [8.927, 4.758, 18.294], [0.561, 9.363, 16.371], [1.116, 5.216, 14.117], [2.394, 3.578, 16.025], [1.713, 1.945, 19.255], [0.981, 9.68, 14.09]]}, "structure_after_r2SCAN": {"cell_angstrom": [10.5, 10.5, 29.0], "elements": "O O O O O Si Si O O O O O O O Si O O Si O O O Si Si Si Si O O Si O O O Si O Si O O O O O O O Si O O O Si O Si O O Si Si O O Si O Si O O Si Si O O O Si O Si O O Si O Si Hf Hf Hf Hf Hf O O O O Hf O O Hf O Hf Hf Hf O O O O Hf O Hf O O O O O O O O O O O O O O O Hf Hf O Hf O Hf O O O Hf O Hf O O O O Hf O Hf O Hf Hf Hf O O O O O O O O O Hf Pr O O O Pr Pr O La La La O Pr O O O O O O O La", "tags": "11101111001111100001111010001011000001101101100001000001001011000110000121212121212221212211122211122221221121121221221211112211111121221221221111111111111111111111", "positions_angstrom": [[5.353, 0.524, 14.716], [3.537, 1.668, 13.302], [2.251, 4.584, 9.811], [6.349, 4.383, 5.574], [6.862, 9.002, 9.042], [4.504, 5.318, 12.643], [4.304, 8.137, 13.692], [2.175, 7.665, 10.36], [3.03, 7.819, 5.927], [0.044, 4.913, 8.305], [0.071, 0.414, 9.61], [5.791, 1.104, 12.16], [0.791, 0.448, 12.163], [5.087, 4.64, 13.937], [4.68, 0.541, 13.228], [4.617, 9.996, 6.095], [5.6, 1.878, 5.581], [1.66, 4.864, 8.361], [2.139, 3.711, 7.329], [3.4, 4.251, 11.923], [8.092, 5.172, 11.067], [7.043, 1.473, 11.241], [2.453, 8.834, 9.31], [7.954, 4.515, 5.839], [6.907, 6.226, 10.732], [3.749, 8.804, 8.276], [10.024, 2.492, 7.26], [2.183, 3.877, 5.708], [6.577, 2.327, 9.918], [4.959, 3.397, 7.654], [2.535, 10.285, 10.118], [8.923, 3.732, 11.186], [3.728, 3.622, 5.278], [8.817, 10.15, 5.975], [9.662, 0.844, 5.243], [1.021, 2.878, 5.113], [1.15, 9.013, 8.274], [7.761, 0.014, 10.962], [6.565, 6.43, 9.164], [2.187, 6.271, 7.766], [10.3, 4.029, 11.912], [2.977, 3.351, 10.605], [5.723, 0.973, 8.054], [9.325, 8.646, 9.805], [5.82, 7.93, 14.159], [6.803, 7.678, 8.126], [1.872, 5.429, 5.3], [10.202, 9.527, 8.757], [5.679, 7.827, 6.957], [7.084, 2.959, 16.136], [5.149, 3.364, 6.026], [10.038, 2.383, 5.633], [9.385, 9.998, 7.476], [8.171, 4.303, 7.454], [5.798, 0.552, 6.471], [4.1, 2.558, 9.826], [9.48, 3.697, 8.202], [8.848, 3.365, 5.093], [8.078, 2.532, 11.925], [4.233, 8.568, 6.762], [7.834, 9.036, 10.341], [9.157, 3.186, 9.668], [7.244, 10.468, 6.092], [8.555, 5.945, 5.322], [9.135, 7.288, 6.042], [3.332, 8.462, 14.949], [5.362, 2.334, 8.844], [8.223, 7.359, 7.4], [0.26, 7.228, 6.219], [1.817, 6.752, 6.255], [8.934, 8.699, 5.24], [1.287, 0.678, 10.659], [1.231, 0.462, 23.181], [10.324, 4.104, 19.473], [3.826, 2.212, 22.096], [10.541, 7.467, 19.556], [9.074, 5.712, 22.073], [3.021, 0.184, 17.22], [2.71, 3.961, 21.8], [6.352, 5.578, 19.22], [7.954, 3.963, 21.788], [1.502, 1.608, 16.776], [5.197, 2.216, 23.569], [7.639, 9.206, 23.606], [6.491, 0.461, 23.192], [10.201, 2.861, 15.958], [3.827, 5.714, 22.093], [0.144, 0.355, 19.491], [9.072, 9.212, 22.072], [2.383, 2.21, 23.617], [9.087, 9.455, 14.563], [1.199, 5.85, 19.351], [5.377, 0.292, 18.316], [6.491, 3.962, 23.189], [10.441, 2.212, 23.548], [1.236, 3.96, 23.183], [1.256, 3.603, 18.106], [3.844, 5.68, 19.891], [10.302, 7.457, 12.875], [5.236, 0.468, 21.611], [5.236, 7.462, 21.609], [7.64, 5.712, 23.604], [2.382, 5.712, 23.61], [6.699, 8.622, 19.104], [7.956, 7.462, 21.785], [10.483, 0.466, 21.591], [1.205, 9.067, 19.197], [9.216, 5.802, 19.965], [10.484, 7.466, 21.593], [4.181, 9.521, 12.773], [7.003, 2.283, 19.091], [6.493, 7.46, 23.188], [2.774, 4.908, 18.264], [7.639, 2.213, 23.606], [1.235, 7.463, 23.18], [7.638, 8.062, 16.225], [3.824, 9.215, 22.092], [5.195, 9.215, 23.564], [1.168, 0.766, 15.035], [2.381, 9.213, 23.613], [5.217, 7.34, 19.45], [4.48, 3.872, 17.79], [7.106, 0.095, 19.243], [9.103, 9.476, 19.959], [10.442, 5.713, 23.547], [5.195, 5.714, 23.569], [9.6, 7.694, 17.878], [9.291, 9.299, 16.522], [4.625, 7.513, 17.577], [5.606, 3.671, 19.455], [2.037, 5.91, 16.75], [0.524, 4.775, 15.807], [9.072, 2.213, 22.073], [3.611, 0.443, 19.192], [2.708, 0.464, 21.798], [10.484, 3.96, 21.595], [9.605, 2.166, 19.898], [2.71, 7.466, 21.8], [5.234, 3.967, 21.61], [10.199, 0.611, 17.494], [10.439, 9.218, 23.546], [7.955, 0.462, 21.794], [4.143, 2.265, 20.007], [8.533, 2.332, 17.13], [7.953, 6.152, 17.584], [7.799, 0.193, 17.377], [5.602, 5.702, 11.504], [3.702, 6.758, 12.915], [2.424, 8.288, 17.138], [5.71, 9.331, 16.321], [7.393, 7.736, 11.297], [4.843, 2.894, 15.416], [1.167, 6.07, 11.898], [8.261, 7.358, 13.978], [1.806, 2.267, 10.845], [1.354, 2.477, 13.492], [9.345, 5.79, 15.598], [3.922, 9.083, 19.96], [9.015, 4.078, 18.003], [0.586, 8.672, 15.987], [1.209, 4.845, 14.029], [2.449, 3.056, 15.779], [1.777, 1.329, 19.077], [0.973, 9.303, 13.813]]}, "notes_on_the_results": {"known_limit": "Where our DFT code holds a lanthanide's 4f shell in the core, it uses pslibrary's PAW files with an added f projector. That projector was set by agreement with VASP, so a repeat in VASP isn't wholly independent. "}, "run_times": ["melt and quench of 2 cells with the learned potential PET-MAD, 64 runs (164 atoms): 2,612 to 6,873 s each on 4 vCPUs (AMD EPYC, Intel Xeon).", "r²SCAN relaxation in our DFT code, 126 runs (164 atoms): 172 to 1,145 s each on 16 vCPUs (AMD EPYC, Intel Xeon).", "HSE06 single point in our DFT code, 4 runs (164 atoms): 485 to 807 s each on 16 vCPUs (AMD EPYC, Intel Xeon)."]}